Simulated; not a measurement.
{"material": "amorphous C₄₄H₃₄Si₂₂ at 2.087 g/cm³", "family": "covalent amorphous films", "design": {"base": "C", "second": "H", "second_percent": 34, "third": "Si", "third_percent": 22, "fourth": null, "fourth_percent": 0, "packing": 88}, "nominal_atomic_percent": {"C": 44.0, "H": 34.0, "Si": 22.0}, "method": "One cell of this glass, which learned potentials quenched from the melt and DFT then relaxed. One cell's values scatter about the glass's. Springs hindered gas molecules from forming while it was hot, and where there is Si they also hinder any O from bonding to C or H. The density is an input. So fast a quench leaves far more dangling bonds than a real film has, and the composition may really crystallise or unmix. VASP then calculated the cells in r²SCAN+rVV10 at one k-point, without spin. A cell counts as relaxed if no force is over 0.15 eV/Å. A learned potential proposes how the ions follow a strain or a field, and directions in which it slides are pinned. That can leave one cell's modulus a fifth too high. The moduli are Voigt's averages, an upper bound. Neighbours are counted within 0.4 Å of the sum of their covalent radii but not across four-membered rings, and their means are over the atoms other than hydrogen. The mean bond length averages each kind of bond's median, and leaves out bonds to hydrogen. The formation energy is from the elements' crystals and molecules, whose runs had their own cutoff and k-meshes, with no correction. The electrons' responses are plain r²SCAN's. The spectrum is of independent electrons on a finer mesh, with the empty bands raised by HSE06's shift. The index is at 633 nm, from ε∞ in a finite field, with that spectrum's dispersion. A defect's absorption can pull a cell's index below √ε∞.", "check_against_measurements": {"summary": "Against measurements on deposited films, at their measured densities, this method's mean error, and its root-mean-square error in a change, were: Young's modulus 15% high and 31% (9 cases, and 4 with no value); index 31% high and 76% (10 cases, and 7 with no value); dielectric constant κ 4% low and 23% (13 cases, and 1 with no value). Over amorphous materials of all sorts, they were 1% high and 2% for 50 bond lengths, and 1% high and 13% for 53 coordination numbers. The index did no better than predicting no change. No formation energy or thermal conductivity was compared.", "properties": {"Young's modulus": {"bar": "missed, with an error in a change of 31%, against a bar of 22% and 143% for predicting no change", "least_change_taken_as_resolved": "37%"}, "dielectric constant κ": {"bar": "missed, with an error in a change of 23%, against a bar of 15% and 40% for predicting no change", "least_change_taken_as_resolved": "27%"}, "mean bond length": {"bar": "missed, with an error in a change of 2.7% among films, against a bar of 2% and 22% for predicting no change", "least_change_taken_as_resolved": "4%"}, "mean coordination number": {"bar": "missed, with an error in a change of 13% (15% among films), against a bar of 10% and 69% for predicting no change", "least_change_taken_as_resolved": "17%"}}, "failed": {"refractive index": "an error in a change of 76%, against a bar of 3.5% and 18% for predicting no change"}}, "atoms_in_the_cell": {"C": 57, "H": 44, "Si": 29}, "density_g_per_cm3": 2.087, "youngs_modulus_gpa": 122.333, "mean_coordination": 3.977, "mean_bond_length_angstrom": 1.821, "formation_energy_ev_per_atom": 0.086, "pressure_gpa": 0.849, "bulk_modulus_gpa": 71.889, "shear_modulus_gpa": 50.286, "hse06_gap_between_levels_at_gamma_ev": 0.232, "failures": ["It gave no response to a field. Its gap in r²SCAN is under 0.25 eV, which is too narrow for a finite field."], "structure_from_the_learned_potential": {"cubic_cell_side_angstrom": 10.709, "positions_angstrom": {"C": [[2.555, 7.934, 9.572], [4.94, 1.345, 8.38], [3.113, 8.479, 6.151], [9.111, 0.797, 5.709], [3.862, 2.066, 0.425], [1.536, 5.261, 4.854], [3.123, 0.58, 2.312], [9.669, 6.281, 2.912], [8.678, 7.324, 5.638], [6.942, 0.218, 2.13], [3.448, 6.087, 0.331], [7.822, 0.273, 0.838], [1.998, 6.875, 2.915], [3.722, 5.428, 3.914], [1.589, 8.509, 10.659], [3.27, 1.775, 3.238], [1.514, 1.079, 0.435], [2.374, 5.766, 3.806], [3.759, 3.23, 1.459], [9.052, 5.113, 2.067], [9.737, 2.364, 9.957], [0.45, 7.618, 0.544], [1.275, 2.845, 6.417], [2.22, 3.617, 1.866], [8.151, 5.334, 10.1], [9.896, 2.205, 2.061], [10.178, 8.927, 3.363], [5.864, 5.741, 1.611], [6.331, 0.96, 6.019], [4.538, 6.621, 4.23], [6.309, 5.579, 7.409], [4.458, 8.591, 2.003], [2.009, 2.692, 3.201], [7.017, 7.938, 3.3], [3.16, 9.174, 4.782], [2.749, 6.423, 9.684], [9.286, 0.628, 7.266], [7.814, 3.371, 6.541], [8.113, 10.658, 8.047], [2.848, 3.734, 8.608], [4.434, 2.667, 2.768], [7.301, 3.043, 3.752], [6.24, 8.401, 0.174], [10.021, 3.818, 4.541], [2.339, 5.546, 6.188], [7.145, 3.007, 0.974], [1.28, 5.894, 9.582], [0.634, 6.098, 0.26], [5.258, 4.23, 9.687], [4.514, 3.334, 5.983], [6.46, 4.415, 4.211], [2.971, 0.885, 0.812], [4.91, 6.12, 7.48], [0.103, 3.459, 7.368], [7.675, 2.907, 8.018], [10.652, 3.462, 10.324], [9.622, 6.183, 6.069]], "H": [[6.431, 10.6, 5.816], [3.506, 8.478, 9.63], [7.137, 8.037, 10.386], [10.044, 1.303, 2.666], [4.88, 1.667, 0.564], [2.286, 10.657, 2.631], [1.124, 9.396, 10.236], [3.49, 0.751, 6.124], [6.605, 8.41, 4.208], [3.902, 9.237, 1.326], [3.343, 0.015, 0.252], [8.913, 8.226, 6.208], [7.624, 7.125, 5.825], [2.144, 8.161, 8.588], [10.075, 1.104, 5.3], [7.622, 0.104, 2.987], [5.798, 9.184, 10.256], [6.626, 2.812, 0.034], [3.414, 1.38, 4.243], [4.531, 0.37, 8.664], [8.467, 10.427, 9.051], [0.764, 6.57, 8.886], [2.2, 8.872, 0.773], [7.07, 6.318, 7.163], [2.072, 8.343, 6.456], [9.89, 9.76, 2.72], [2.294, 9.817, 4.629], [0.921, 0.236, 0.792], [7.165, 0.162, 10.682], [8.889, 10.524, 5.277], [8.52, 10.14, 0.784], [4.028, 9.839, 4.747], [1.648, 5.981, 6.92], [1.404, 1.086, 10.056], [3.583, 9.099, 6.917], [7.79, 9.721, 7.587], [1.229, 1.945, 2.983], [8.053, 6.412, 9.939], [4.033, 0.015, 2.471], [10.202, 7.945, 0.117], [10.187, 0.022, 7.418], [10.34, 6.536, 6.809], [10.693, 9.322, 4.236], [1.41, 1.774, 6.569]], "Si": [[2.076, 5.578, 1.477], [6.748, 1.254, 7.887], [8.686, 1.906, 0.671], [3.964, 5.314, 8.774], [6.258, 9.101, 1.98], [9.828, 5.016, 0.291], [2.875, 3.838, 6.788], [7.432, 4.911, 1.08], [6.148, 6.168, 3.394], [9.438, 4.267, 6.263], [1.058, 4.106, 8.952], [3.878, 6.73, 6.12], [0.31, 7.538, 2.426], [4.171, 2.708, 9.39], [4.634, 3.866, 4.169], [3.508, 7.963, 3.399], [9.501, 2.273, 8.191], [4.667, 1.563, 6.49], [1.085, 3.428, 4.683], [8.774, 7.721, 3.778], [10.451, 5.616, 4.503], [6.931, 4.478, 8.896], [0.762, 2.656, 1.057], [9.034, 3.505, 3.075], [7.681, 1.994, 5.308], [4.954, 7.193, 0.863], [6.305, 2.115, 2.426], [4.66, 4.681, 0.663], [6.286, 4.302, 6.08]]}}, "structure_relaxed_by_dft": {"cubic_cell_side_angstrom": 10.709, "positions_angstrom": {"C": [[2.537, 7.946, 9.586], [4.935, 1.352, 8.385], [3.171, 8.528, 6.157], [9.121, 0.766, 5.686], [3.852, 2.06, 0.431], [1.555, 5.269, 4.838], [3.126, 0.56, 2.309], [9.668, 6.291, 2.922], [8.656, 7.344, 5.653], [6.94, 0.208, 2.127], [3.445, 6.097, 0.35], [7.834, 0.249, 0.834], [2.001, 6.951, 2.909], [3.721, 5.441, 3.872], [1.592, 8.504, 10.693], [3.261, 1.753, 3.242], [1.51, 1.052, 0.425], [2.369, 5.782, 3.767], [3.738, 3.22, 1.466], [9.058, 5.088, 2.074], [9.724, 2.337, 9.952], [0.432, 7.62, 0.537], [1.282, 2.833, 6.417], [2.204, 3.594, 1.871], [8.151, 5.338, 10.101], [9.883, 2.187, 2.074], [10.164, 8.948, 3.379], [5.866, 5.747, 1.602], [6.33, 0.945, 6.033], [4.538, 6.634, 4.231], [6.317, 5.588, 7.421], [4.468, 8.589, 1.992], [1.996, 2.667, 3.189], [7.016, 7.941, 3.278], [3.197, 9.222, 4.785], [2.728, 6.434, 9.692], [9.306, 0.589, 7.246], [7.82, 3.358, 6.551], [8.136, 10.632, 8.056], [2.837, 3.747, 8.627], [4.415, 2.656, 2.775], [7.289, 3.041, 3.755], [6.239, 8.4, 0.139], [10.015, 3.841, 4.545], [2.349, 5.567, 6.166], [7.143, 3.004, 0.961], [1.265, 5.903, 9.587], [0.622, 6.102, 0.267], [5.258, 4.234, 9.694], [4.531, 3.345, 5.992], [6.468, 4.437, 4.21], [2.973, 0.866, 0.807], [4.915, 6.137, 7.49], [0.106, 3.449, 7.354], [7.683, 2.899, 8.037], [10.625, 3.454, 10.301], [9.617, 6.204, 6.09]], "H": [[6.431, 10.583, 5.821], [3.492, 8.493, 9.634], [7.129, 8.059, 10.32], [10.03, 1.266, 2.656], [4.885, 1.675, 0.553], [2.292, 10.623, 2.622], [1.151, 9.421, 10.302], [3.472, 0.774, 6.129], [6.595, 8.424, 4.185], [3.923, 9.211, 1.278], [3.353, 10.703, 0.249], [8.899, 8.25, 6.223], [7.598, 7.152, 5.856], [2.115, 8.174, 8.601], [10.084, 1.082, 5.272], [7.621, 0.103, 2.994], [5.769, 9.196, 10.25], [6.619, 2.823, 0.016], [3.398, 1.361, 4.254], [4.495, 0.381, 8.666], [8.507, 10.414, 9.062], [0.737, 6.585, 8.898], [2.213, 8.813, 0.826], [7.105, 6.311, 7.191], [2.132, 8.42, 6.494], [9.848, 9.775, 2.734], [2.341, 9.89, 4.649], [0.919, 0.205, 0.787], [7.184, 0.124, 10.67], [8.893, 10.494, 5.246], [8.543, 10.116, 0.797], [4.086, 9.868, 4.72], [1.666, 6.022, 6.903], [1.407, 1.059, 10.039], [3.678, 9.131, 6.921], [7.808, 9.68, 7.617], [1.209, 1.916, 2.989], [8.069, 6.422, 9.933], [4.041, 10.705, 2.467], [10.19, 7.94, 0.077], [10.204, 10.677, 7.388], [10.284, 6.534, 6.892], [10.7, 9.362, 4.237], [1.438, 1.762, 6.575]], "Si": [[2.077, 5.592, 1.526], [6.76, 1.225, 7.899], [8.669, 1.901, 0.693], [3.962, 5.319, 8.798], [6.257, 9.095, 1.96], [9.819, 5.014, 0.302], [2.879, 3.859, 6.795], [7.429, 4.92, 1.086], [6.145, 6.175, 3.389], [9.424, 4.28, 6.26], [1.041, 4.119, 8.939], [3.886, 6.755, 6.102], [0.292, 7.559, 2.424], [4.164, 2.716, 9.396], [4.633, 3.881, 4.165], [3.5, 8.002, 3.392], [9.518, 2.245, 8.156], [4.67, 1.567, 6.496], [1.081, 3.431, 4.681], [8.764, 7.723, 3.787], [10.473, 5.632, 4.524], [6.939, 4.476, 8.905], [0.741, 2.633, 1.048], [9.031, 3.496, 3.096], [7.685, 1.975, 5.307], [4.952, 7.193, 0.84], [6.294, 2.113, 2.418], [4.651, 4.682, 0.676], [6.283, 4.307, 6.081]]}}, "run_times": ["melt and quenches on learned NEPs in LAMMPS, and an anneal on PET-MAD-S 1.6, 6 runs (129 to 130 atoms): 8,143 to 8,435 s each on 4 vCPUs (AMD EPYC).", "r²SCAN+rVV10 relaxation in VASP, 6 runs (129 to 130 atoms): 308 to 1,009 s each on 16 vCPUs (AMD EPYC, Intel Xeon).", "r²SCAN response to a field in VASP, with no result, 3 runs: 56 to 106 s each on 16 vCPUs (AMD EPYC, Intel Xeon).", "r²SCAN+rVV10 elastic constants in VASP, 6 runs (129 to 130 atoms): 1,035 to 1,290 s each on 16 vCPUs (AMD EPYC).", "HSE06 levels in VASP, 4 runs (129 to 130 atoms): 98 to 900 s each on 16 vCPUs (AMD EPYC).", "r²SCAN optical spectrum in VASP, 4 runs (129 to 130 atoms): 456 to 1,148 s each on 16 vCPUs (AMD EPYC, Intel Xeon).", "r²SCAN response to a field in VASP (129 atoms): 1,189 s on 16 vCPUs (AMD EPYC).", "r²SCAN+rVV10 force constants in VASP (129 atoms): 885 s on 16 vCPUs (AMD EPYC)."]}